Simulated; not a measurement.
{"film": "amorphous In–Ga–Zn oxide (In:Ga:Zn = 1:3:2)", "defect": "an oxygen vacancy", "series": "Oxygen vacancies in amorphous In–Ga–Zn oxide (In:Ga:Zn = 1:3:2), from site to site", "method": "Plane-wave PAW DFT in our DFT code, at the one k-point (¼, ¼, ¼) and at the film's own fixed lattice. r²SCAN found the structures, with the middle of a smooth cutoff at 330 eV in the searches and then at 540 eV. HSE06, DD-PBE0 and HISS are single points at those structures, at 510 eV. DD-PBE0 has 1/ε∞ = 0.294 of exact exchange, by the film's calculated ε∞, and HISS is a double range-separated hybrid. An even number of electrons was relaxed without spin, and then tested for a lower magnetic state in r²SCAN, but in the hybrids only at saddles with a narrow gap. \"HSE06, relaxed\" is no single point, but has each structure converged again in HSE06. At each charge DFT relaxed starting structures about the site, and for a full shell that stayed there a learned potential proposed more. The lowest form at the site was taken, which needn't be the lowest in the cell. Where hops were searched, it then settled, step by step, into any lower minimum that it reaches with its electrons kept, either over less than 0.2 eV or, if that minimum is no hop away, by a way no higher than its lowest hop. Values are for the settled form unless they say otherwise. A vacancy lies at that O site of the perfect film which is left over when all O are matched to those by the least movement, so it can move while trapped electrons stay on some of the same metals. An ionised one often settles at another site, and its main level then includes that move. Annealing, which wasn't done, would let an ionised one find lower sites and the glass close up further about it, and so raise its levels. A formation energy has the Fermi level at the conduction edge, counts O from ½O₂ and H from ½H₂ at rest, and has Kumagai and Oba's correction for a charge's images. A level (q/q′) is the Fermi level at which those charges tie. Levels are counted from the same method's conduction edge in the perfect cell, with its atoms at rest, so a negative one is in the gap and a positive one in the band. That edge is at Γ, from a 2×2×2 mesh. Electrons that spread over more than a quarter of the atoms are the band's, and give no value. Atoms' shares and charges, lengths and harmonic wavenumbers are r²SCAN's. A free energy adds the ideal gas and three modes for each atom that comes or goes, and no other change in the film's vibrations or edges. To see whether the glass itself had relaxed, each full shell's form was undone, with any missing O put back in the best of up to 25 holes. A form one hop away wasn't, and may include such a gain. It's the end of one of the lowest few hops, and others may end lower. In, Ga and Zn count as bonded to O within 2.65, 2.35 and 2.5 Å, and to H within 2.45, 2.2 and 2.25. A bond to O is broken or made if it passes that by 0.15 Å on both sides. Coordinates are in Å from the O, the vacant site, the H or the middle of two H.", "film's_making": "The film is modelled by 8 cubic, periodic and stoichiometric cells of 168 atoms, with no surface and no hydrogen of their own. A learned potential cooled each from a melt, at 10 K/ps from 1,900 to 700 K, at no pressure. r²SCAN relaxed the cells to zero pressure, though a cube keeps a shear stress of about 1 GPa, and aged them: it put a vacancy (neutral, and +2) or a proton at each O, or a hydride beside each metal atom, relaxed, undid that and relaxed again, and kept any form that was over 0.04 eV lower with no O–O or metal–metal bond. A wider search can still find lower ones. A sputtered or ALD film isn't made so, and its structure may differ.", "known_errors": "At 34 sites r²SCAN's search was repeated with twice the effort and another seed. Of their 60 forms, 49 kept their energy within 0.05 eV. Seven came out lower, by up to 0.4 eV (about 30% of r²SCAN's gap), and four higher, by up to 0.75. Forms in five compositions were relaxed again in cells eight times as large, in r²SCAN at the lower cutoff and with no new search. Some bare vacancies then gave their electrons to the band, and fell by 0.4 to 1.5 eV (30% of r²SCAN's gap or more), so the small cell can hold forms that a film wouldn't. They were all three neutral ones whose filled level lay within 0.3 eV of the conduction edge, three of 13 from there to 0.7, and seven of nine at +1 within 0.6, but none of 13 deeper forms. With electrons kept at the defect, 39 levels moved by 0.05 eV (root mean square; 4% of that gap), and 81 formation energies by 0.06, but 20 others, in which more than five atoms move over 0.5 Å, by 0.18 (15%). At the same structures, 16 r²SCAN levels differed in VASP by 0.04 eV, and 40 formation energies by 0.07 (root mean squares; 3 and 5% of the gap). From each method's conduction edge, 29 levels lay on average 0.57 eV higher in r²SCAN than in the RPA with G₀W₀'s edge, and 0.40 higher in HSE06 (19 and 14% of G₀W₀'s gap). DD-PBE0's and HISS's differed from the RPA's by 2 and 5% of it (root mean squares), though their gaps are 17% wider. Where the ionised vacancy barely stays at its site, how far it settles depends on the search. ", "lab_check": "We found no measured thermodynamic level or formation energy of this defect in an amorphous film, so those and their trends with composition are unchecked. In crystalline ZnO, each method makes the vacancy deep, with no stable +1 charge, as is observed. Its filled level's depth there was 32% (1.0 eV) less than its absorption peak's energy in HSE06, which misses our bar of 0.8 eV, and 9 to 11% less in DD-PBE0 and HISS. With no bar set, 53 neutral vacancies' filled levels in amorphous InGaZnO₄ were compared with the mean optical depths of states in two sorts of transistor, which were put down to vacancies only by comparison with DFT. On average HSE06's were 17 and 31% too shallow, DD-PBE0's 36 and 13% too deep, and HISS's within 15%. HSE06's gap of amorphous InGaZnO₄ is 21% under measured ones, and DD-PBE0's and HISS's are 8 to 9% over.", "cell": {"atoms": "In12 Ga36 Zn24 O96", "side_Å": 12.82, "film's_density_g/cm³": 5.48}, "site": "cell 1, site 116 (InGa3), an O that was chosen at random, apart from its cell's others", "that_O_in_the_perfect_film": {"its_metals_(and_how_many_O_each_has)": "Ga at 1.86 Å (4 O), Ga at 1.87 Å (4 O), Ga at 2.19 Å (5 O), In at 2.30 Å (6 O)", "Bader_charge_e": -1.34, "electron's_potential_energy_over_the_mean_at_O_eV": -0.25, "atoms_within_3.5_Å_xyz": "O 0.00 0.00 0.00; Ga -0.77 -0.08 1.70; Ga -0.03 -1.28 -1.36; Ga 1.96 0.66 -0.74; In -1.17 1.90 -0.55; O 1.05 2.26 -0.57; O 1.35 -0.35 -2.29; O -1.74 1.44 1.48; O -1.45 -0.57 -2.24; O 2.68 -0.38 0.62; O 0.67 0.27 2.82; O -1.59 -1.66 1.87; O 0.38 -2.95 -0.75; Ga 2.11 -0.77 2.27; Zn -0.55 -3.11 1.07"}, "cell's_gap_eV": {"r²SCAN": 1.62, "HSE06": 2.77, "DD-PBE0": 3.9, "HISS": 3.68, "HSE06, relaxed": 2.83}, "calculated_static_permittivity_in_the_correction": 11.3, "charges": [{"charge": "+2", "starting_structures": "24", "film's_change": {"furthest_move": "O by 0.93 Å", "move_over_0.5_Å": "2 O and 2 Ga", "bonds_broken": "1 In–O and 1 Zn–O", "bonds_made": "1 In–O and 3 Ga–O"}, "atoms_within_3.5_Å_xyz": "Ga 1.88 0.48 -0.97; O 0.80 1.97 -0.71; O -1.75 -0.42 -1.37; In -1.46 1.68 -0.66; O 2.37 -0.50 0.50; Ga -0.50 -1.71 -1.73; O 0.88 -0.49 -2.30; Ga -1.22 0.05 2.34; O -1.96 1.36 1.36; O 0.55 0.34 2.78; O -1.59 -1.61 1.82; Ga 1.93 -0.77 2.21; O 0.36 -2.98 -0.73; Zn -0.52 -3.08 1.11", "formation_energy_eV": {"r²SCAN": 3.72, "HSE06": 4.11, "DD-PBE0": 5.19, "HISS": 5.36, "HSE06, relaxed": 4.2}, "of_which_the_images'_correction_in_r²SCAN_eV": 0.43, "a_lower_form_one_hop_away": {"hop": "the vacancy moves", "barrier_in_r²SCAN_eV": 0.39, "formation_energy_eV": {"r²SCAN": 3.45, "HSE06": 3.79, "DD-PBE0": 4.81, "HISS": 4.87, "HSE06, relaxed": 3.88}}}, {"charge": "+1", "starting_structures": "4, of which 2 gave electrons to the conduction band", "trapped_electrons": {"of_the_highest_filled_level": "Ga with 3 O has 19% (and gains 0.38 e), Ga with 3 O has 19% (and gains 0.36 e)", "closest_of_those_metals": "Ga–Ga at 2.97 Å, against 3.36 in the perfect film"}, "film's_change": {"furthest_move": "O by 0.51 Å", "move_over_0.5_Å": "1 O", "bonds_made": "1 In–O"}, "trapped_electrons'_Kohn–Sham_level_eV": {"r²SCAN": -1.26, "HSE06": -1.97, "DD-PBE0": -3.02, "HISS": -2.67, "HSE06, relaxed": -1.94}, "formation_energy_eV": {"r²SCAN": 4.58, "HSE06": 4.75, "DD-PBE0": 5.34, "HISS": 5.63, "HSE06, relaxed": 4.79}, "of_which_the_images'_correction_in_r²SCAN_eV": 0.14}, {"charge": "0", "starting_structures": "38, of which 10 gave electrons to the conduction band", "trapped_electrons": {"of_the_highest_filled_level": "Ga with 3 O has 18% (and gains 0.59 e), Ga with 3 O has 18% (and gains 0.61 e)", "closest_of_those_metals": "Ga–Ga at 2.51 Å, against 3.36 in the perfect film"}, "film's_change": {"furthest_move": "Ga by 0.48 Å", "bonds_made": "1 In–O"}, "atoms_within_3.5_Å_xyz": "Ga -0.03 -1.12 -0.90; Ga -0.64 -0.27 1.38; Ga 2.10 0.71 -0.81; O 0.91 2.11 -0.61; O -1.43 -0.32 -1.90; In -1.38 1.88 -0.71; O -1.67 1.26 1.28; O 1.28 -0.38 -2.12; O 2.65 -0.37 0.58; O 0.65 0.24 2.72; O 0.32 -2.96 -0.73; O -1.57 -1.69 2.08; Ga 2.12 -0.78 2.25; Zn -0.56 -3.14 1.14", "trapped_electrons'_Kohn–Sham_level_eV": {"r²SCAN": -1.27, "HSE06": -2.02, "DD-PBE0": -3.05, "HISS": -2.68, "HSE06, relaxed": -2.05}, "formation_energy_eV": {"r²SCAN": 3.69, "HSE06": 3.52, "DD-PBE0": 3.62, "HISS": 3.98, "HSE06, relaxed": 3.52}}], "level_(+2/0)_from_the_conduction_edge_eV": {"r²SCAN": -0.01, "HSE06": -0.3, "DD-PBE0": -0.78, "HISS": -0.69, "HSE06, relaxed": -0.34}, "that_level_with_the_lower_forms_one_hop_away_eV": {"r²SCAN": 0.12, "HSE06": -0.14, "DD-PBE0": -0.59, "HISS": -0.45, "HSE06, relaxed": -0.18}, "stable_charge_at_the_conduction_edge,_before_any_hop": {"r²SCAN": "0", "HSE06": "0", "DD-PBE0": "0", "HISS": "0", "HSE06, relaxed": "0"}, "those_methods_agree_on_it": true, "levels_with_every_charge_at_the_chosen_site_eV": {"(+2/+1)": {"r²SCAN": 0.87, "HSE06": 0.63, "DD-PBE0": 0.15, "HISS": 0.27, "HSE06, relaxed": 0.59}, "(+1/0)": {"r²SCAN": -0.89, "HSE06": -1.23, "DD-PBE0": -1.72, "HISS": -1.65, "HSE06, relaxed": -1.27}}, "correlation_energy_U_there,_the_second_electron's_level_less_the_first's_eV": {"r²SCAN": -1.76, "HSE06": -1.87, "DD-PBE0": -1.87, "HISS": -1.92, "HSE06, relaxed": -1.87}, "notes": ["At charge +1, the program warns of unconfirmed_state in HSE06 and DD-PBE0.", "In r²SCAN, the other charge is the stable one after that hop."], "note_on_the_runs": "A run of rough relaxations has up to four, with the time of all and the steps of the longest.", "run_times": ["rough r²SCAN relaxations of a search, in our DFT code, 23 runs (167 to 168 atoms): 8 to 28 s each on one H200.", "relaxations with a learned potential, and not DFT, 2 runs (167 atoms): 6 to 7 s each on one shared H100.", "rough r²SCAN relaxations of a search, in our DFT code, 6 runs (168 atoms): 248 to 536 s each on 8 vCPUs (AMD EPYC).", "r²SCAN relaxation and single point, in our DFT code, 4 runs (167 to 168 atoms): 15 to 20 s each on one H200.", "single points in HSE06, DD-PBE0, HISS, with the search for lower states, in our DFT code, 4 runs (167 to 168 atoms): 44 to 166 s each on one H200.", "HSE06 relaxation and single point, in our DFT code, 4 runs (167 to 168 atoms): 25 to 63 s each on one H200.", "rough r²SCAN relaxations of a search, in our DFT code (167 atoms): 268 s on 4 vCPUs (AMD EPYC).", "the molecule O₂ in each method, in our DFT code (2 atoms): 68 s on one H200.", "r²SCAN force constants by finite differences, in our DFT code (168 atoms): 12 s on one H200.", "single points in r²SCAN, HSE06, DD-PBE0, HISS, with the search for lower states, in our DFT code (168 atoms): 123 s on one H200.", "single points in HSE06, with the search for lower states, in our DFT code (168 atoms): 35 s on one H200."]}